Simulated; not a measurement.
{"formula": "Ca2CrRuO6", "space_group": "P2_1/c", "property": "a calculation that gave no result", "of": {"calculation": "magnetocrystalline anisotropy", "settings": {"functional": "r2SCAN", "self-consistent": false}}, "method": {"name": "magnetocrystalline anisotropy, for the crystal as relaxed in r²SCAN+U (U = 1 eV on Cr)", "program": "dft"}, "notes": ["The remaining notes are on the crystal's structure and ground state.", "r²SCAN+U can choose the wrong magnetic order, or give one to a crystal that really has none."], "caution": "The crystal's structure or ground state is in some doubt; see the notes after the results.", "structure": {"cell": {"a": 5.335, "b": 5.446, "c": 9.281, "beta": 125.05}, "sites": [["Ca", "4e", 0.2384, 0.0493, 0.7493], ["Cr", "2a", 0, 0, 0], ["Ru", "2d", 0.5, 0, 0.5], ["O", "4e", 0.1632, 0.2055, 0.4578], ["O", "4e", 0.2534, 0.7079, 0.4567], ["O", "4e", 0.3333, 0.0201, 0.2508]], "relaxed_in": "r²SCAN+U (U = 1 eV on Cr)", "starting_structure": "a calculated one from the Alexandria database"}, "ground_state": {"method": "r²SCAN+U", "program": "dft", "energy_above_hull_meV_per_atom": 0, "magnetic_order": "ferrimagnetic"}, "notes_on_the_results": {"notes": ["The anisotropy is not settled, since the spins' response to spin–orbit coupling comes out unstable. An unstable response may be the method's fault, or the calculated collinear order may be no minimum.", "The remaining notes are on the crystal's structure and ground state.", "The crystal has moments on Ru, which has no U, and in our tests on such compounds the gap in r²SCAN+U was typically a third of HSE06's.", "The ground state leaves out spin–orbit coupling, which is strong on Ru, and can change or remove the moments, and with them the order and any gap."]}, "run_times": {"this_calculation": ["r²SCAN single point with force-theorem magnetic anisotropy, stopped by an error, 3 runs (20 atoms, 64 k-points, spin-polarised): 34 to 73 s each on 16 vCPUs (AMD EPYC), summing to 2.5 min."]}}